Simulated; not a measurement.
{"material": "amorphous SiO₂/largely crystalline HfO₂ with an oxide layer of 75% Pb and 25% Sr", "family": "dipole layers between amorphous silica and largely crystalline hafnia", "design": {"dopant": "Pb", "codopant": "Sr", "share": 25}, "added_cations_1e14_per_cm2": {"Pb": 5.44, "Sr": 1.81}, "method": "Learned potentials made this structure. NEP89 quenched the two films, and PET-MAD relaxed them, and then, with every mass set to 25 u, melted the middle of the stack at 5000 K, held it at 3200 K for 4.5 ps, cooled it to 1400 K in 9 ps and then to 100 K, and relaxed it. r²SCAN at 500 eV (PAW, Γ point, dipole correction) then relaxed it for up to 12 steps, towards 0.12 eV/Å. Atoms tagged 0 stayed where the potentials put them, and those tagged 2 moved as one body. The undoped stacks' and crystalline oxides' values were calculated beforehand in the DFT code, with the same PAW files. A threshold shift is the vacuum step of a blank, which is the same stack with a layer of HfO₂, less this stack's.", "check_against_measurements": "This method missed its check: for six elements, differences between mean shifts were 0.32 V off, where 0.25 was allowed and predicting no change gives 0.44. That supports a large change's direction, and not its size. The other quantities are unchecked. No measured shift was compared for Pb. Measured with Sr alone, in other stacks: the most negative of five caps of unknown dose (Kirsch et al., Applied Physics Letters, 2008), whose shifts were 0.25 to 0.6 V in size (Sivasubramani et al., VLSI Symposium 2007).", "limits": "There is no silicon channel, gate metal or fixed charge, and the layer was put at the interface by hand. The potentials have no explicit long-range electrostatics. PET-MAD's energies favour large dipoles more than r²SCAN's do, so it probably exaggerates differences between layers. The slab's free faces can set its gap. The melt's height is fixed by an assumed volume for each oxide, which the added thickness mostly repeats.", "note": "This is one small glass. Its step scatters from glass to glass by 0.6 to 1.2 V, depending on the layer, so only the mean of many is a prediction. A state's shares are as the DFT code divides it among the atoms, and another division would give other shares.", "zero_of_the_shifts": "The blank only adds HfO₂ to HfO₂, which should shift nothing, yet its vacuum step lies 0.26 ± 0.05 V from that of the stack with no layer, for an unknown cause. So the zero of these shifts is unsure by about that much, and those from the blank were mostly more negative than the measured ones.", "threshold_shift_of_all_cells_V": {"mean": -1.01, "standard_error": 0.082, "cells": 128, "mean_from_the_stack_with_no_layer": -0.745}, "r2SCAN": {"vacuum_step_hafnia_less_silica_eV": -0.452, "slab_gap_eV": 3.247, "highest_filled_state_shares": {"Si": 0.0, "O": 0.72, "Hf": 0.03, "Sr": 0.01, "Pb": 0.24}, "lowest_empty_state_shares": {"Si": 0.03, "O": 0.39, "Hf": 0.02, "Sr": 0.0, "Pb": 0.56}, "threshold_shift_V": -1.056, "largest_force_left_eV_per_angstrom": 0.143, "dopants": {"Pb": {"effective_coordination_number": 2.94, "oxygen_bond_angstrom": 2.28, "share_of_its_oxygens_on_Si": 0.33, "share_of_its_oxygens_on_Hf": 0.58}, "Sr": {"effective_coordination_number": 5.17, "oxygen_bond_angstrom": 2.488, "share_of_its_oxygens_on_Si": 0.44, "share_of_its_oxygens_on_Hf": 0.56}}, "Si_O_Si_bridges": 45, "oxygens_on_one_Si": 6, "O_O_bonds": 0}, "structure_from_the_learned_potentials": {"cell_angstrom": [10.5, 10.5, 30.0], "elements": "Si O O O O O O Si O Si O O Si O Si Si O O O O O O O Si O Si Si Si O Si O O Si O Si O O O Si Si O O O O O O Si Si O O O O O O Si Si O O O O O Si Si O O O O Si O Si O Si O Hf Hf O Hf Hf Hf O O Hf Hf O O Hf Hf O Hf O O O O O O O Hf O Hf Hf O O O Hf O O O O O O Hf O O Hf O O O Hf O O O Hf O O O Hf O Hf O O O O O O O Hf Hf O Hf Hf O O O O Sr O Pb O O Pb O O O Pb Pb Pb Sr O Pb O", "tags": "0001010101010001011001101010100111000001011010011110001100101100101111101222212122212212112121222111122122112211111112222221122111212121122121111111111111111111", "positions_angstrom": [[4.192, 7.309, 6.533], [10.113, 2.678, 7.209], [5.676, 0.878, 5.411], [5.186, 4.246, 12.108], [7.445, 2.252, 6.916], [3.49, 6.158, 12.653], [2.158, 2.069, 6.687], [6.18, 8.379, 11.811], [2.629, 6.923, 6.305], [0.166, 0.582, 11.931], [1.363, 6.406, 8.633], [0.508, 5.248, 11.108], [7.486, 5.762, 8.867], [6.693, 7.176, 8.754], [5.198, 10.013, 6.23], [8.277, 0.308, 10.034], [8.448, 8.192, 6.666], [7.823, 5.656, 10.45], [9.913, 7.393, 10.225], [10.499, 6.681, 6.266], [5.989, 3.708, 5.543], [3.103, 2.969, 11.074], [1.867, 7.447, 11.148], [3.377, 1.341, 7.483], [0.023, 8.934, 15.166], [1.363, 6.176, 7.005], [1.256, 9.495, 14.221], [5.959, 2.256, 6.293], [5.948, 9.643, 12.783], [1.162, 3.162, 7.369], [6.44, 9.789, 7.251], [10.075, 4.176, 13.543], [0.839, 6.597, 10.181], [2.44, 8.362, 13.8], [8.837, 1.728, 7.513], [5.156, 6.067, 6.173], [8.263, 9.516, 9.069], [6.666, 4.734, 7.913], [5.213, 7.354, 9.371], [10.446, 5.443, 12.675], [4.788, 8.552, 5.627], [4.902, 1.544, 12.217], [4.761, 6.032, 10.225], [4.737, 2.256, 7.393], [6.913, 0.629, 10.848], [1.644, 3.34, 8.924], [6.424, 5.077, 6.319], [6.283, 0.72, 12.379], [7.241, 1.443, 13.425], [3.527, 3.174, 13.823], [9.419, 0.027, 11.095], [8.926, 6.031, 8.184], [8.643, 1.626, 9.121], [3.774, 10.405, 6.899], [4.134, 2.962, 12.348], [8.644, 6.953, 11.131], [4.245, 7.67, 8.13], [7.83, 5.786, 5.818], [5.252, 8.542, 10.481], [1.404, 4.589, 6.682], [1.069, 6.289, 13.471], [2.229, 7.16, 12.734], [8.938, 6.659, 6.673], [8.978, 0.225, 6.901], [0.796, 9.811, 12.672], [2.813, 1.052, 8.98], [9.112, 6.378, 12.557], [2.176, 2.187, 9.989], [1.095, 1.361, 10.844], [4.832, 5.802, 11.843], [7.73, 8.247, 11.388], [8.029, 9.513, 7.459], [6.227, 9.706, 18.956], [9.605, 1.501, 24.163], [4.357, 9.334, 23.062], [0.859, 7.895, 24.586], [6.106, 1.499, 24.163], [0.771, 2.953, 18.842], [9.605, 6.75, 24.162], [4.365, 9.616, 20.862], [2.607, 8.217, 22.769], [7.855, 9.337, 23.065], [2.607, 6.747, 24.159], [4.35, 4.603, 20.777], [0.853, 5.454, 24.528], [0.856, 4.083, 23.06], [9.617, 5.683, 20.396], [7.851, 5.457, 24.535], [2.592, 0.561, 20.472], [0.846, 9.589, 20.934], [7.857, 2.649, 24.589], [1.254, 7.432, 17.392], [6.107, 2.969, 22.773], [2.508, 9.749, 18.904], [7.858, 7.898, 24.589], [4.356, 7.895, 24.588], [7.855, 4.087, 23.063], [0.975, 2.63, 16.96], [7.821, 8.297, 19.198], [6.127, 0.525, 20.462], [7.94, 9.55, 20.87], [2.606, 2.967, 22.768], [4.354, 2.646, 24.587], [4.401, 8.612, 18.989], [7.851, 0.208, 24.537], [9.594, 0.248, 22.578], [7.999, 8.407, 17.053], [9.551, 7.093, 18.857], [0.859, 2.645, 24.587], [2.602, 0.243, 22.577], [2.449, 5.559, 20.478], [4.535, 5.881, 16.165], [3.045, 7.211, 19.528], [4.459, 3.08, 19.029], [4.422, 1.686, 20.651], [2.47, 4.493, 18.761], [1.882, 0.294, 14.893], [0.857, 9.333, 23.061], [9.605, 8.222, 22.774], [6.102, 0.246, 22.577], [0.853, 0.204, 24.53], [4.356, 4.084, 23.06], [2.603, 5.493, 22.576], [7.889, 1.61, 20.798], [9.422, 1.759, 18.765], [6.106, 6.747, 24.162], [6.1, 5.496, 22.576], [6.23, 5.629, 20.429], [6.202, 1.897, 18.873], [0.81, 6.828, 20.637], [4.357, 0.204, 24.533], [5.898, 7.193, 19.187], [6.107, 8.22, 22.774], [2.693, 1.948, 18.956], [9.594, 5.497, 22.576], [7.889, 2.999, 19.334], [9.636, 0.432, 20.417], [9.606, 2.971, 22.774], [2.606, 1.498, 24.16], [0.936, 8.255, 19.204], [4.356, 5.453, 24.532], [4.322, 8.94, 17.038], [7.862, 4.308, 20.932], [0.827, 4.31, 20.89], [1.212, 2.656, 14.586], [7.886, 6.812, 20.667], [9.153, 10.327, 16.591], [6.26, 4.371, 18.895], [0.799, 1.598, 20.502], [2.39, 5.523, 16.671], [5.864, 6.913, 12.48], [10.164, 1.627, 13.027], [9.557, 4.298, 18.902], [8.516, 2.941, 12.33], [9.761, 6.966, 16.373], [5.574, 7.812, 15.701], [3.061, 0.679, 16.871], [4.291, 2.891, 17.035], [5.312, 3.88, 15.408], [9.749, 9.603, 18.821]]}, "structure_after_r2SCAN": {"cell_angstrom": [10.5, 10.5, 30.0], "elements": "Si O O O O O O Si O Si O O Si O Si Si O O O O O O O Si O Si Si Si O Si O O Si O Si O O O Si Si O O O O O O Si Si O O O O O O Si Si O O O O O Si Si O O O O Si O Si O Si O Hf Hf O Hf Hf Hf O O Hf Hf O O Hf Hf O Hf O O O O O O O Hf O Hf Hf O O O Hf O O O O O O Hf O O Hf O O O Hf O O O Hf O O O Hf O Hf O O O O O O O Hf Hf O Hf Hf O O O O Sr O Pb O O Pb O O O Pb Pb Pb Sr O Pb O", "tags": "0001010101010001011001101010100111000001011010011110001100101100101111101222212122212212112121222111122122112211111112222221122111212121122121111111111111111111", "positions_angstrom": [[4.192, 7.309, 6.533], [10.113, 2.678, 7.209], [5.676, 0.878, 5.411], [5.508, 4.16, 11.9], [7.445, 2.252, 6.916], [3.541, 5.804, 12.509], [2.158, 2.069, 6.687], [6.232, 8.303, 11.816], [2.629, 6.923, 6.305], [0.413, 0.51, 11.88], [1.363, 6.406, 8.633], [0.615, 5.159, 11.063], [7.486, 5.762, 8.867], [6.693, 7.176, 8.754], [5.198, 10.013, 6.23], [8.522, 0.266, 10.034], [8.448, 8.192, 6.666], [7.837, 5.603, 10.439], [9.977, 7.315, 10.317], [10.499, 6.681, 6.266], [5.989, 3.708, 5.543], [3.402, 3.005, 10.907], [2.046, 7.33, 11.028], [3.377, 1.341, 7.483], [0.657, 8.896, 14.914], [1.363, 6.176, 7.005], [1.864, 9.439, 13.954], [5.959, 2.256, 6.293], [6.035, 9.555, 12.81], [1.162, 3.162, 7.369], [6.44, 9.789, 7.251], [10.396, 4.008, 13.475], [0.902, 6.534, 10.178], [2.899, 8.206, 13.514], [8.837, 1.728, 7.513], [5.156, 6.067, 6.173], [8.263, 9.516, 9.069], [6.666, 4.734, 7.913], [5.213, 7.354, 9.371], [10.594, 5.328, 12.636], [4.788, 8.552, 5.627], [5.137, 1.433, 11.953], [4.8, 5.993, 10.152], [4.737, 2.256, 7.393], [7.349, 0.54, 11.091], [1.644, 3.34, 8.924], [6.424, 5.077, 6.319], [6.434, 0.618, 12.451], [7.219, 1.362, 13.614], [3.975, 3.068, 13.674], [9.877, -0.076, 10.8], [8.926, 6.031, 8.184], [8.643, 1.626, 9.121], [3.774, 10.405, 6.899], [4.456, 2.885, 12.168], [8.698, 6.825, 11.182], [4.245, 7.67, 8.13], [7.83, 5.786, 5.818], [5.313, 8.527, 10.49], [1.404, 4.589, 6.682], [1.172, 6.314, 13.345], [2.44, 6.987, 12.579], [8.938, 6.659, 6.673], [8.978, 0.225, 6.901], [1.292, 9.806, 12.448], [2.813, 1.052, 8.98], [9.173, 6.144, 12.569], [2.296, 2.257, 9.988], [1.272, 1.632, 11.056], [4.947, 5.665, 11.742], [7.803, 8.133, 11.467], [8.029, 9.513, 7.459], [7.339, 9.694, 18.506], [10.736, 1.475, 23.69], [5.488, 9.308, 22.588], [1.989, 7.869, 24.113], [7.237, 1.473, 23.69], [1.906, 2.947, 18.42], [10.736, 6.724, 23.688], [5.472, 9.601, 20.386], [3.738, 8.192, 22.296], [8.986, 9.311, 22.592], [3.737, 6.721, 23.686], [5.463, 4.572, 20.268], [1.984, 5.429, 24.055], [1.987, 4.058, 22.587], [10.738, 5.659, 19.948], [8.982, 5.431, 24.062], [3.724, 0.545, 20.001], [1.972, 9.57, 20.449], [8.988, 2.623, 24.116], [2.292, 7.428, 16.902], [7.237, 2.944, 22.3], [3.62, 9.765, 18.404], [8.988, 7.873, 24.116], [5.486, 7.87, 24.114], [8.985, 4.061, 22.59], [2.093, 2.565, 16.548], [8.877, 8.252, 18.814], [7.258, 0.508, 20.009], [9.056, 9.537, 20.425], [3.737, 2.941, 22.295], [5.485, 2.62, 24.114], [5.488, 8.62, 18.502], [8.982, 0.182, 24.064], [10.725, 0.222, 22.105], [8.918, 8.283, 16.698], [10.639, 7.094, 18.445], [1.989, 2.62, 24.114], [3.732, 0.217, 22.104], [3.56, 5.561, 19.989], [5.533, 5.883, 15.827], [4.126, 7.224, 19.035], [5.626, 3.046, 18.598], [5.563, 1.668, 20.207], [3.46, 4.539, 18.262], [2.569, 0.211, 14.578], [1.987, 9.308, 22.588], [10.736, 8.196, 22.3], [7.232, 0.221, 22.104], [1.984, 0.179, 24.057], [5.487, 4.059, 22.587], [3.734, 5.467, 22.103], [9.023, 1.593, 20.342], [10.549, 1.746, 18.318], [7.237, 6.722, 23.689], [7.231, 5.47, 22.102], [7.343, 5.592, 19.963], [7.339, 1.878, 18.421], [1.926, 6.812, 20.157], [5.487, 0.179, 24.06], [6.962, 7.18, 18.789], [7.238, 8.194, 22.301], [3.838, 1.968, 18.521], [10.724, 5.471, 22.103], [9.028, 2.979, 18.876], [10.761, 0.412, 19.948], [10.736, 2.946, 22.3], [3.737, 1.472, 23.687], [2.052, 8.248, 18.723], [5.486, 5.428, 24.059], [5.46, 8.954, 16.554], [8.99, 4.281, 20.466], [1.952, 4.294, 20.431], [1.689, 2.504, 14.284], [8.986, 6.772, 20.24], [9.898, 10.29, 16.248], [7.416, 4.364, 18.408], [1.927, 1.578, 20.044], [3.365, 5.518, 16.168], [5.854, 6.838, 12.438], [10.201, 1.281, 13.094], [10.684, 4.299, 18.435], [8.663, 2.769, 12.481], [10.702, 6.848, 16.08], [6.748, 7.743, 15.35], [4.092, 0.759, 16.322], [5.423, 2.883, 16.615], [6.252, 3.94, 14.999], [10.825, 9.588, 18.342]]}, "run_times": ["melt and quench of 2 cells with the learned potential PET-MAD, 64 runs (160 atoms): 2,044 to 4,398 s each on 4 vCPUs (AMD EPYC, Intel Xeon).", "r²SCAN relaxation, 128 runs (160 atoms): 132 to 1,260 s each on 16 vCPUs (AMD EPYC, Intel Xeon).", "HSE06 single point, 4 runs (160 atoms): 402 to 963 s each on 16 vCPUs (AMD EPYC, Intel Xeon)."]}